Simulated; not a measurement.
{"title": "the dangling bond of (*Si)₃Si• taking F from XeF₂, on Si(111), with one H on each top Si atom", "sort": "a dangling bond's halogenation", "process": "chemical etching, by neutral molecules or atoms in a vacuum, with no ions, light or solvent", "equation": "(*Si)₃Si• + XeF₂(g) → (*Si)₃SiF + XeF(g)", "notation": "A star marks an atom that is bound to the rest of the solid, a dot a dangling bond, and (g) one molecule or atom in the gas.", "surface": "Si(111), with one H on each top Si atom. On the reacting Si atom, H was taken off, which leaves a dangling bond.", "molecules": ["XeF₂, xenon difluoride"], "series": [{"series": "A dangling bond takes a halogen from a molecule (the surface: Si(111), with one H on each top Si atom; the site: 1; the atom's end groups: none; the atom's bonds to the solid: 3)", "what_changes": "the etchant", "here": "XeF₂"}, {"series": "A dangling bond takes a halogen from a molecule (the etchant: XeF₂; the atom's end groups: none; the atom's bonds to the solid: 3)", "what_changes": "the surface and its site", "here": "Si(111), with one H on each top Si atom; site 1; (*Si)₃Si"}], "method": {"slab": "The slab was cut from the bulk crystal, with 3 bilayers and an H-capped back. The lowest bilayer and its H are held. For this record DFT relaxed all but the 27 held atoms of the slab's 71 (Si₅₄H₁₇), in a periodic cell of 11.53 by 11.53 Å at 120° (1.15 nm²) that is 27.5 Å high. The cell's sides and the held atoms' places were set beforehand, with our DFT code, another plane-wave PAW code.", "dft": "Plane-wave PAW DFT in VASP 6.6.1, with a cutoff of 500 eV, a 2×2 mesh of k-points shifted from Γ by 0.5 and 0.5 of a step, Gaussian smearing of 0.01 eV and a dipole correction. Each gas is one molecule in a box, at the same cutoff. The PAW datasets are VASP's F_GW_new, H_GW, Si and Xe_GW, whose projectors are applied in real space on slabs. Structures were converged on r²SCAN+rVV10's own forces, to 0.03 eV/Å unless a doubt says otherwise, by our optimiser, in which a learned potential only chooses the next point. Each energy is then a single point from a fresh start, with its total moment held at a whole number. Where a closed shell on a slab had orbitals that polarise easily, or a narrow gap, a start with opposed moments was tried too, and a triplet if that won, if the gap was narrow or, in r²SCAN+rVV10, if one atom had filled and empty levels close together. A molecule with a small gap was tried at other total moments. Other methods began from r²SCAN+rVV10's moments, and on a slab kept an open shell's total. The lowest state is given, and that search can miss a lower one. The values in HSE06-D3(BJ), rev-vdW-DF2 and RPBE are such single points on r²SCAN+rVV10's structures, and not those methods' own minima or saddles. RPBE has no dispersion term, so can put a state that dispersion binds, as it does a large adsorbed molecule, far too high. Short launches in RPBE start each run, seed its spins, and print the charges of r²SCAN+rVV10's orbitals, which they then hold still. Their energies and forces, of which VASP can warn, aren't used. HSE06's exact exchange is on VASP's coarser grid (PRECFOCK = Fast), which by an estimate puts about 1% of such cases off by 0.02 to 0.05 eV, or over 10% of a small value.", "search": "Paths were searched with the potential PET-MAD (PET-MAD-S 1.6, learned from r²SCAN without spin), with D3(BJ) added. From 1 choice of reacting atoms it relaxed 80 poses with the bonds half made, tried to climb from 5 of them to saddles, and drove the bonds from 10 other starts, and found 10 paths, repeats included. One of the lowest paths was then tried in DFT. A lower path, or another reaction altogether, may exist. Any barrier between the gas and the path's start wasn't searched for in DFT. Beside those counts, a second search from 20 new starts, with another learned potential, offered DFT two further paths. The lowest product was also sought by a second search, from new starts.", "zero_point_terms": "They are harmonic, from the vibrations of 7 atoms at and around the reacting bonds, with all the others held. DFT's are from central differences of 0.03 Å, which soften the turning of an X–H, so that a free H₂'s or HF's reads up to about 200i cm⁻¹. "}, "known_errors": ["For five abstractions of H from silanes and germane by H or Br atoms in the gas, whose measured activation energies are 0.03 to 0.22 eV, r²SCAN+rVV10 and HSE06-D3(BJ) gave no barrier, and CCSD(T) on r²SCAN+rVV10's paths was 67% too low, so all missed our mark. These checks, and any counts of repeated searches, are from calculations in our DFT code, another code. The quickest 26 of 28 steps that were searched afresh in both codes had the same sort of outcome, though in one a search found only a part of the path. Their r²SCAN+rVV10 barriers and other energies differed by a mean 0.018 eV (under 2%), and by at most 0.05 eV but for two reaction energies (0.13 and 0.28 eV), whose searches probably found different products. The other 2 weren't compared.", "In a random 44 steps with a whole barrier, a harder search from another seed moved that by a mean 0.04 eV (3%), and lowered no highest saddle by over 0.05 eV, but in two it found only a barrier 0.3 or 0.5 eV (5 or 48%) higher. Of eight with a partial or stray path, it lowered one by 1.05 eV (75% of those barriers' mean). Of 11 with no barrier, it gave a saddle in one. ", "Energies are electronic ones, extrapolated to no smearing, with no zero-point, thermal or entropy terms and no spin–orbit coupling. They hold for this slab and coverage, and the slab's size wasn't varied for this case."], "doubts": ["Semilocal DFT spreads an unpaired electron too widely, which usually lowers a radical's barriers, and can remove them.", "Some of these results are doubtful; see the notes after them."], "reacting_bonds": {"mechanism_searched": "The reacting Si atom takes F from the molecule, whose rest leaves as a radical.", "site_and_mechanism": "directly", "bonds_to_form": ["Si46–F73"], "bonds_to_break": ["F73–Xe72"]}, "outcome": "No barrier was found along this path. DFT followed it downhill to the reacted state. It starts 0.16 eV below the reactants apart, with the gas's nearest atom 3.3 Å from one of the surface's. The step's largest rise is from the path's end to the products apart.", "values": [{"quantity": "barrier from the path's start to its end", "definition": "No saddle was found, in r²SCAN+rVV10. The other methods didn't test that.", "eV": {"r²SCAN+rVV10": 0.0}}, {"quantity": "largest rise, with further reactions", "definition": "Each method's own largest rise from one state to a later one, between the reactants and the products, among the states that it calculated. In r²SCAN+rVV10 it's from the path's end to the products apart. It isn't that of the equation as written, since other bonds have changed too (in the path's end, Si51–F74 formed, and Xe72–F74 parted).", "eV": {"r²SCAN+rVV10": 2.74, "HSE06-D3(BJ)": 2.77, "rev-vdW-DF2": 2.61, "RPBE": 2.2}, "agreement": "The slab's 3 methods with dispersion span 0.16 eV, or 6% of r²SCAN+rVV10's value.", "zero_point_term_to_add_eV": {"r²SCAN+rVV10": -0.05}}, {"quantity": "reaction energy", "definition": "The energy of the products apart less that of the reactants apart. It's negative where the step releases energy. The surface after was relaxed from this path's end, and may not be in its lowest form.", "eV": {"r²SCAN+rVV10": -3.27, "HSE06-D3(BJ)": -3.27, "rev-vdW-DF2": -2.98, "RPBE": -2.97}, "agreement": "The slab's 3 methods with dispersion agree on the sign, and span 0.29 eV, or 9% of r²SCAN+rVV10's value. RPBE, without dispersion, has the same sign as r²SCAN+rVV10.", "zero_point_term_to_add_eV": {"r²SCAN+rVV10": 0.0}}, {"quantity": "reaction energy before anything leaves, with further reactions", "definition": "The energy of the path's end less that of the reactants apart. It isn't that of the equation as written, since other bonds have changed too (in the path's end, Si51–F74 formed, and Xe72–F74 parted).", "eV": {"r²SCAN+rVV10": -6.01, "HSE06-D3(BJ)": -6.05, "rev-vdW-DF2": -5.59, "RPBE": -5.18}, "agreement": "The slab's 3 methods with dispersion agree on the sign, and span 0.46 eV, or 8% of r²SCAN+rVV10's value. RPBE, without dispersion, has the same sign as r²SCAN+rVV10.", "zero_point_term_to_add_eV": {"r²SCAN+rVV10": 0.05}}, {"quantity": "desorption energy of what leaves, with further reactions", "definition": "The energy of the products apart less that of the path's end. It includes the surface's relaxation afterwards, and no barrier to it was searched for. It isn't that of the equation as written, since other bonds have changed too (in the path's end, Si51–F74 formed, and Xe72–F74 parted).", "eV": {"r²SCAN+rVV10": 2.74, "HSE06-D3(BJ)": 2.77, "rev-vdW-DF2": 2.61, "RPBE": 2.2}, "agreement": "The slab's 3 methods with dispersion agree on the sign, and span 0.16 eV, or 6% of r²SCAN+rVV10's value. RPBE, without dispersion, has the same sign as r²SCAN+rVV10.", "zero_point_term_to_add_eV": {"r²SCAN+rVV10": -0.05}}], "notes": ["A separate search over sites and conformers found no product of this equation alone that lies more than 0.05 eV below this path's."], "states": {"about": "All of these are r²SCAN+rVV10's, unless a key names another method. An atom's number is its place in the cell, and a bonded neighbour is any atom within about 1.3 times the sum of the covalent radii, which at a saddle can be a mere contact. Energies count from the surface before the step, with any arriving gas far away. An atom's moment is that within its Voronoi cell. A slab's gap and edges are those of the whole thin slab at its k-points, surface states and underside included, so they aren't the material's own. Those points omit Γ, so they can overstate even the slab's gap, and serve only to compare states. Where a molecule has no bound empty level, its LUMO is a state of its box. The dipole is the whole cell's, and is positive where its positive end is on top. Bader's charges are left out where their basins were doubtful, and on a slab with covalent bonds between like atoms, where their signs can mislead. Hirshfeld's are on another scale, and are usually several times smaller. ", "in_order": [{"state": "the surface before the step", "is": "a minimum", "bonded_neighbours_Å": {"Si46": "Si45 2.33, Si37 2.33, Si43 2.33"}, "hirshfeld_charges_e": {"Si46": 0.02}, "moments_muB": {"cell": 1.0, "Si46": 0.67}, "gap_eV": {"r²SCAN+rVV10": 1.1, "HSE06-D3(BJ)": 1.49}, "band_edges_from_the_vacuum_eV": {"r²SCAN+rVV10": {"highest_filled": -5.06, "lowest_empty": -3.96}, "HSE06-D3(BJ)": {"highest_filled": -5.3, "lowest_empty": -3.8}}, "dipole_e_Å": -0.01}, {"state": "the arriving gas", "is": "a molecule of XeF₂", "lengths_Å": {"F73–Xe72": 2.0}, "bonded_neighbours_Å": {"Xe72": "F74 2.00, F73 2.00", "F73": "Xe72 2.00"}, "hirshfeld_charges_e": {"Xe72": 0.55, "F73": -0.28}, "homo_lumo_gap_eV": {"r²SCAN+rVV10": 4.63, "HSE06-D3(BJ)": 5.95}}, {"state": "the path's start", "is": "no minimum, but the point from which DFT's free relaxation began, as the potential's search placed it", "energy_eV": -0.16, "lengths_Å": {"Si46–F73": 3.3, "F73–Xe72": 2.02}}, {"state": "the path's end", "is": "a minimum", "energy_eV": -6.01, "lengths_Å": {"Si46–F73": 1.62, "F73–Xe72": 3.6}, "bonded_neighbours_Å": {"Si46": "F73 1.62, Si37 2.34, Si45 2.34, Si43 2.35", "Xe72": "none", "F73": "Si46 1.62"}, "hirshfeld_charges_e": {"Si46": 0.17, "Xe72": 0.05, "F73": -0.2}, "moments_muB": {"cell": 1.0, "Si39": 0.53}, "gap_eV": {"r²SCAN+rVV10": 0.88, "HSE06-D3(BJ)": 1.21}, "dipole_e_Å": -0.23, "other_bonds_since_the_reactants": "Si51–F74 formed, and Si39–Si51 and Xe72–F74 parted"}, {"state": "the surface after the step", "is": "a minimum", "lengths_Å": {"Si46–F73": 1.62}, "bonded_neighbours_Å": {"Si46": "F73 1.62, Si43 2.35, Si45 2.35, Si37 2.35", "F73": "Si46 1.62"}, "hirshfeld_charges_e": {"Si46": 0.17, "F73": -0.2}, "gap_eV": {"r²SCAN+rVV10": 1.42, "HSE06-D3(BJ)": 1.84}, "band_edges_from_the_vacuum_eV": {"r²SCAN+rVV10": {"highest_filled": -5.25, "lowest_empty": -3.83}, "HSE06-D3(BJ)": {"highest_filled": -5.5, "lowest_empty": -3.66}}, "dipole_e_Å": -0.13}, {"state": "the leaving gas", "is": "a molecule of XeF", "bonded_neighbours_Å": {"Xe72": "F74 2.34"}, "hirshfeld_charges_e": {"Xe72": 0.25}, "moments_muB": {"molecule": 1.0, "F74": 0.61, "Xe72": 0.39}, "homo_lumo_gap_eV": {"r²SCAN+rVV10": 2.29, "HSE06-D3(BJ)": 3.51}}]}, "structures": {"about": "Positions in Å of the reacting groups and the atoms that hold them, with the vacuum along +z. The minima and saddles are r²SCAN+rVV10's. The slab is periodic in its plane, so two bonded atoms may be printed a cell apart.", "the path's start": "Si37 5.77 5.55 13.78; Si43 1.92 5.55 13.78; Si45 3.84 2.22 13.78; Si46 3.84 4.44 14.48; Si51 9.61 1.11 14.52; Xe72 4.90 2.85 19.18; F73 4.17 4.06 17.75; F74 5.62 1.64 20.61", "the path's end": "Si37 5.81 5.52 13.74; Si43 1.94 5.54 13.76; Si45 3.89 2.20 13.74; Si46 3.88 4.42 14.49; Si51 10.10 0.82 15.03; Xe72 6.08 3.16 18.65; F73 3.87 4.42 16.11; F74 8.96 1.48 15.98"}, "notes_on_the_results": {"doubts": ["By the path's end, Si51–F74 formed, and Si39–Si51 and Xe72–F74 parted too. The equation doesn't show that, and the energies include it."]}, "run_times": ["r²SCAN+rVV10 relaxation in VASP, with the learned potential PET-MAD choosing the steps (71 atoms): 1,176 s on 16 vCPUs (AMD EPYC).", "r²SCAN+rVV10 single point in VASP, after a rough start in RPBE, 8 runs (71 to 74 atoms): 424 to 724 s each on 32 vCPUs (AMD EPYC, Intel Xeon).", "search for the step's paths with the learned potential PET-MAD and D3(BJ) (74 atoms): 927 s on 16 vCPUs (AMD EPYC).", "starts for a second search with the learned potential PET-MAD and D3(BJ) (74 atoms): 243 s on 8 vCPUs (AMD EPYC).", "searches for saddles and their ends with a learned potential, and not DFT (74 atoms): 44 s on one shared H100.", "single points on a second search's paths with the learned potential PET-MAD and D3(BJ) (74 atoms): 62 s on 4 vCPUs (AMD EPYC).", "r²SCAN+rVV10 relaxation in VASP, with the learned potential PET-MAD choosing the steps, 5 runs (71 to 74 atoms): 347 to 21,443 s each on 32 vCPUs (AMD EPYC, Intel Xeon).", "r²SCAN+rVV10 relaxation of a molecule in VASP, with the learned potential PET-MAD choosing the steps, 3 runs (2 to 3 atoms): 250 to 633 s each on 8 vCPUs (AMD EPYC, Intel Xeon).", "r²SCAN+rVV10 single point of a molecule in VASP, after a rough start in RPBE, 3 runs (2 to 3 atoms): 128 to 2,967 s each on 8 vCPUs (AMD EPYC, Intel Xeon).", "r²SCAN+rVV10 search for saddles and their ends in VASP, with the learned potential PET-MAD choosing the steps (74 atoms): 13,305 s on 32 vCPUs (AMD EPYC).", "search for the lowest product with the learned potential PET-MAD and D3(BJ) (74 atoms): 93 s on 16 vCPUs (AMD EPYC).", "first guesses at the step's saddles with the learned potential PET-MAD and D3(BJ) (74 atoms): 224 s on 16 vCPUs (AMD EPYC).", "relaxations with a learned potential, and not DFT (72 atoms): 16 s on one shared H100.", "checks of the proposed structures with the learned potential PET-MAD and D3(BJ) (74 atoms): 26 s on 8 vCPUs (AMD EPYC).", "rev-vdW-DF2 single point of a molecule in VASP, after a rough start in RPBE, 2 runs (2 to 3 atoms): 49 to 177 s each on 8 vCPUs (AMD EPYC, Intel Xeon).", "RPBE single point of a molecule in VASP, after a rough start in RPBE, 2 runs (2 to 3 atoms): 28 to 86 s each on 8 vCPUs (AMD EPYC).", "HSE06-D3(BJ) single point of a molecule in VASP, after a rough start in RPBE, 2 runs (2 to 3 atoms): 43 to 354 s each on 8 vCPUs (AMD EPYC, Intel Xeon).", "rev-vdW-DF2 single point in VASP, after a rough start in RPBE, 2 runs (71 to 72 atoms): 189 to 444 s each on 16 vCPUs (AMD EPYC, Intel Xeon).", "RPBE single point in VASP, after a rough start in RPBE, 2 runs (71 to 72 atoms): 126 to 206 s each on 16 vCPUs (AMD EPYC).", "HSE06-D3(BJ) single point in VASP, after a rough start in RPBE, 3 runs (71 to 74 atoms): 1,002 to 1,989 s each on 32 vCPUs (AMD EPYC, Intel Xeon).", "rev-vdW-DF2 single point in VASP, after a rough start in RPBE (74 atoms): 260 s on 32 vCPUs (Intel Xeon).", "RPBE single point in VASP, after a rough start in RPBE (74 atoms): 220 s on 32 vCPUs (AMD EPYC).", "r²SCAN+rVV10 force constants by finite differences in VASP, 3 runs (71 to 74 atoms): 3,156 to 4,548 s each on 32 vCPUs (AMD EPYC).", "r²SCAN+rVV10 force constants by finite differences in VASP, 2 runs (2 to 3 atoms): 507 to 1,086 s each on 8 vCPUs (AMD EPYC)."]}